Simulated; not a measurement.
{"material": "amorphous SiO₂/largely crystalline HfO₂ with an oxide layer of 75% Ta and 25% Al", "family": "dipole layers between amorphous silica and largely crystalline hafnia", "design": {"dopant": "Al", "codopant": "Ta", "share": 75}, "added_cations_1e14_per_cm2": {"Al": 1.81, "Ta": 5.44}, "method": "Learned potentials made this structure. NEP89 quenched the two films, and PET-MAD relaxed them, and then, with every mass set to 25 u, melted the middle of the stack at 5000 K, held it at 3200 K for 4.5 ps, cooled it to 1400 K in 9 ps and then to 100 K, and relaxed it. r²SCAN at 500 eV (PAW, Γ point, dipole correction) then relaxed it for up to 12 steps, towards 0.12 eV/Å. Atoms tagged 0 stayed where the potentials put them, and those tagged 2 moved as one body. The undoped stacks' and crystalline oxides' values were calculated beforehand in the DFT code, with the same PAW files. A threshold shift is the vacuum step of a blank, which is the same stack with a layer of HfO₂, less this stack's.", "check_against_measurements": "This method missed its check: for six elements, differences between mean shifts were 0.32 V off, where 0.25 was allowed and predicting no change gives 0.44. That supports a large change's direction, and not its size. The other quantities are unchecked. Measured with Al alone, in other stacks: +40 mV for each 10¹⁴/cm² (Suarez-Segovia et al., IEEE Electron Device Letters), and +0.12 V for 0.56 nm of its oxide (Zheng et al., IEEE Transactions on Electron Devices, 2022).", "limits": "There is no silicon channel, gate metal or fixed charge, and the layer was put at the interface by hand. The potentials have no explicit long-range electrostatics. PET-MAD's energies favour large dipoles more than r²SCAN's do, so it probably exaggerates differences between layers. The slab's free faces can set its gap. The melt's height is fixed by an assumed volume for each oxide, which the added thickness mostly repeats.", "note": "This is one small glass. Its step scatters from glass to glass by 0.6 to 1.2 V, depending on the layer, so only the mean of many is a prediction. A state's shares are as the DFT code divides it among the atoms, and another division would give other shares.", "zero_of_the_shifts": "The blank only adds HfO₂ to HfO₂, which should shift nothing, yet its vacuum step lies 0.26 ± 0.05 V from that of the stack with no layer, for an unknown cause. So the zero of these shifts is unsure by about that much, and those from the blank were mostly more negative than the measured ones.", "threshold_shift_of_all_cells_V": {"mean": 0.017, "standard_error": 0.079, "cells": 126, "mean_from_the_stack_with_no_layer": 0.278}, "r2SCAN": {"vacuum_step_hafnia_less_silica_eV": -1.499, "slab_gap_eV": 3.383, "highest_filled_state_shares": {"O": 0.97, "Si": 0.01, "Hf": 0.01, "Ta": 0.02, "Al": 0.0}, "lowest_empty_state_shares": {"O": 0.34, "Si": 0.0, "Hf": 0.06, "Ta": 0.6, "Al": 0.0}, "threshold_shift_V": -0.045, "largest_force_left_eV_per_angstrom": 0.066, "dopants": {"Al": {"effective_coordination_number": 4.47, "oxygen_bond_angstrom": 1.847, "share_of_its_oxygens_on_Si": 0.38, "share_of_its_oxygens_on_Hf": 0.25}, "Ta": {"effective_coordination_number": 5.14, "oxygen_bond_angstrom": 1.955, "share_of_its_oxygens_on_Si": 0.21, "share_of_its_oxygens_on_Hf": 0.57}}, "Si_O_Si_bridges": 43, "oxygens_on_one_Si": 10, "O_O_bonds": 0}, "structure_from_the_learned_potentials": {"cell_angstrom": [10.5, 10.5, 30.0], "elements": "O Si Si Si O O O Si O O O O O O O Si O O Si Si O O Si O O Si O O Si O Si O Si O Si O O O Si O O O O O Si Si O O O Si O O O O Si O O Si O O O O O Si O Si O Si Si Si O O O O O Hf O Hf O O Hf Hf Hf Hf Hf O O O Hf O O O O Hf O Hf O O O O O O O O O O O O O Hf O Hf Hf O Hf Hf O O O O Hf Hf O O O Hf O O Hf O Hf Hf Hf O O O Hf O O O O Hf O O O O O O Ta Ta O O O O O Ta Al Al Ta O O O O O Ta O O O O Ta", "tags": "11101010011010101100010010001110100001111110111101101010100001010011101011112111111121212122222122121222122212212221111121112221112222112212212111111111111111111111111111", "positions_angstrom": [[2.777, 9.794, 11.696], [5.96, 9.246, 10.644], [3.079, 8.378, 10.975], [6.634, 8.382, 7.753], [7.517, 0.61, 14.506], [3.826, 2.789, 9.068], [4.981, 10.42, 13.916], [9.465, 2.589, 8.521], [0.504, 2.255, 8.057], [10.132, 8.404, 11.144], [1.917, 8.141, 9.846], [0.215, 10.23, 8.014], [4.546, 8.459, 10.333], [9.564, 5.928, 6.333], [5.728, 0.254, 11.142], [0.152, 10.073, 6.379], [10.048, 4.08, 11.749], [7.478, 3.732, 11.213], [8.408, 1.641, 6.084], [4.251, 2.934, 7.528], [5.741, 6.997, 7.755], [8.698, 9.89, 16.373], [5.97, 5.375, 7.676], [7.142, 5.053, 6.612], [6.553, 6.12, 11.352], [5.689, 0.572, 6.346], [8.088, 7.968, 7.21], [10.138, 7.206, 8.644], [8.898, 3.021, 11.398], [8.643, 7.056, 12.821], [6.313, 4.692, 10.707], [8.391, 1.663, 7.719], [3.614, 3.242, 10.593], [6.766, 9.087, 9.195], [2.854, 0.858, 6.392], [1.548, 0.157, 5.72], [4.211, 0.313, 5.676], [1.182, 0.909, 10.261], [0.436, 7.472, 10.037], [6.072, 2.362, 13.231], [4.826, 4.158, 11.096], [9.415, 9.443, 13.654], [2.143, 3.869, 10.781], [4.683, 4.481, 7.229], [9.826, 8.148, 12.743], [2.059, 6.773, 13.368], [6.683, 8.529, 11.937], [9.3, 2.245, 10.059], [3.076, 2.492, 6.467], [9.373, 2.578, 15.7], [0.699, 6.021, 10.673], [6.43, 4.784, 9.112], [0.68, 7.621, 13.424], [9.149, 4.119, 8.124], [7.036, 7.072, 12.556], [2.651, 0.53, 8.002], [3.009, 7.25, 12.135], [9.586, 7.378, 7.11], [9.504, 0.503, 5.685], [8.792, 3.213, 5.685], [6.974, 1.133, 5.495], [3.632, 1.872, 11.582], [6.045, 9.573, 6.84], [7.552, 2.069, 13.708], [5.433, 1.809, 7.383], [8.686, 4.574, 6.63], [8.22, 3.175, 14.718], [8.97, 10.388, 14.883], [1.014, 4.737, 11.596], [1.196, 0.878, 8.636], [0.257, 3.425, 15.81], [10.424, 8.464, 6.213], [8.45, 2.492, 20.891], [5.049, 10.337, 20.134], [5.487, 4.556, 15.591], [8.223, 6.448, 19.01], [10.186, 1.238, 22.69], [3.263, 3.677, 20.331], [3.233, 5.68, 20.166], [6.236, 10.42, 17.602], [6.58, 9.077, 20.405], [10.224, 3.192, 20.21], [1.551, 6.503, 19.296], [4.977, 6.371, 19.208], [6.686, 5.017, 24.078], [5.079, 4.341, 19.093], [4.937, 8.969, 24.442], [3.131, 0.169, 18.712], [4.937, 7.601, 22.972], [0.394, 2.164, 18.57], [3.181, 3.766, 22.492], [6.686, 6.485, 22.684], [10.189, 3.766, 22.495], [10.185, 5.015, 24.081], [3.184, 1.237, 22.687], [8.124, 0.525, 18.021], [4.933, 3.72, 24.443], [1.438, 8.966, 24.444], [3.125, 2.784, 18.507], [10.185, 6.485, 22.688], [1.556, 2.593, 20.939], [1.438, 3.719, 24.455], [1.435, 0.908, 24.505], [8.436, 0.912, 24.504], [6.258, 8.353, 15.625], [8.432, 6.164, 24.502], [6.693, 3.764, 22.495], [4.937, 0.91, 24.497], [6.734, 5.689, 20.157], [4.936, 2.351, 22.971], [6.693, 9.014, 22.489], [4.905, 1.398, 18.46], [1.435, 7.6, 22.969], [1.434, 6.162, 24.502], [8.436, 7.602, 22.97], [1.574, 3.649, 17.485], [7.561, 6.078, 17.06], [1.181, 2.509, 12.921], [3.149, 7.851, 18.847], [1.078, 4.557, 19.383], [10.186, 10.262, 24.075], [3.243, 9.285, 20.312], [4.926, 2.585, 20.838], [1.838, 5.928, 17.373], [3.187, 6.486, 22.688], [6.688, 10.266, 24.074], [10.188, 9.015, 22.488], [1.31, 7.799, 20.872], [6.759, 3.623, 20.247], [8.862, 4.58, 19.429], [1.435, 2.353, 22.978], [8.438, 2.355, 22.976], [3.185, 10.262, 24.074], [8.441, 3.72, 24.453], [3.886, 9.371, 16.26], [2.787, 3.616, 15.904], [3.185, 5.015, 24.079], [6.689, 1.237, 22.684], [6.607, 7.811, 18.877], [4.937, 6.162, 24.505], [8.439, 8.969, 24.445], [2.844, 7.671, 16.624], [3.185, 9.014, 22.487], [8.257, 10.151, 20.046], [1.647, 5.23, 13.011], [1.855, 0.363, 13.847], [6.401, 6.499, 13.926], [8.493, 7.782, 20.832], [1.327, 0.232, 18.04], [1.946, 0.952, 12.016], [1.717, 1.313, 16.53], [1.428, 9.087, 17.165], [9.998, 10.135, 18.556], [3.611, 2.262, 14.151], [8.684, 2.156, 17.07], [1.819, 2.124, 14.708], [4.469, 3.129, 15.484], [5.089, 1.057, 12.574], [10.054, 9.034, 20.208], [9.988, 1.209, 14.949], [4.856, 7.815, 20.848], [1.256, 10.094, 20.155], [4.96, 1.7, 16.448], [4.691, 6.682, 17.101], [5.47, 10.029, 15.671], [2.777, 6.963, 14.786], [8.646, 1.888, 12.517], [10.124, 7.471, 18.993], [6.756, 2.051, 18.91], [6.158, 6.305, 15.841]]}, "structure_after_r2SCAN": {"cell_angstrom": [10.5, 10.5, 30.0], "elements": "O Si Si Si O O O Si O O O O O O O Si O O Si Si O O Si O O Si O O Si O Si O Si O Si O O O Si O O O O O Si Si O O O Si O O O O Si O O Si O O O O O Si O Si O Si Si Si O O O O O Hf O Hf O O Hf Hf Hf Hf Hf O O O Hf O O O O Hf O Hf O O O O O O O O O O O O O Hf O Hf Hf O Hf Hf O O O O Hf Hf O O O Hf O O Hf O Hf Hf Hf O O O Hf O O O O Hf O O O O O O Ta Ta O O O O O Ta Al Al Ta O O O O O Ta O O O O Ta", "tags": "11101010011010101100010010001110100001111110111101101010100001010011101011112111111121212122222122121222122212212221111121112221112222112212212111111111111111111111111111", "positions_angstrom": [[2.886, 9.681, 11.469], [6.037, 9.169, 10.685], [3.187, 8.212, 10.869], [6.634, 8.382, 7.753], [7.689, 0.432, 14.541], [3.826, 2.789, 9.068], [5.269, 10.023, 13.878], [9.465, 2.589, 8.521], [0.504, 2.255, 8.057], [10.368, 8.367, 11.099], [2.063, 7.896, 9.721], [0.215, 10.23, 8.014], [4.694, 8.273, 10.35], [9.564, 5.928, 6.333], [5.731, 0.148, 11.238], [0.152, 10.073, 6.379], [10.057, 3.937, 11.825], [7.433, 3.678, 11.264], [8.408, 1.641, 6.084], [4.251, 2.934, 7.528], [5.741, 6.997, 7.755], [8.972, 9.632, 16.27], [5.97, 5.375, 7.676], [7.142, 5.053, 6.612], [6.62, 6.113, 11.245], [5.689, 0.572, 6.346], [8.088, 7.968, 7.21], [10.138, 7.206, 8.644], [8.855, 2.955, 11.414], [8.826, 6.917, 12.647], [6.309, 4.665, 10.697], [8.391, 1.663, 7.719], [3.629, 3.204, 10.593], [6.766, 9.087, 9.195], [2.854, 0.858, 6.392], [1.548, 0.157, 5.72], [4.211, 0.313, 5.676], [1.126, 0.86, 10.247], [0.536, 7.362, 9.976], [6.074, 2.176, 13.534], [4.818, 4.153, 11.115], [9.509, 9.311, 13.519], [2.132, 3.784, 10.75], [4.683, 4.481, 7.229], [9.993, 8.026, 12.655], [2.155, 6.622, 13.29], [6.858, 8.459, 11.931], [9.267, 2.236, 10.052], [3.076, 2.492, 6.467], [9.578, 2.359, 15.682], [0.644, 5.9, 10.645], [6.43, 4.784, 9.112], [0.806, 7.505, 13.417], [9.149, 4.119, 8.124], [7.209, 6.967, 12.466], [2.651, 0.53, 8.002], [3.062, 7.109, 12.04], [9.586, 7.378, 7.11], [9.504, 0.503, 5.685], [8.792, 3.213, 5.685], [6.974, 1.133, 5.495], [3.693, 1.793, 11.467], [6.045, 9.573, 6.84], [7.634, 1.907, 13.796], [5.433, 1.809, 7.383], [8.686, 4.574, 6.63], [8.391, 2.991, 14.764], [9.158, 10.197, 14.798], [0.998, 4.627, 11.574], [1.196, 0.878, 8.636], [0.495, 3.149, 15.759], [10.424, 8.464, 6.213], [8.726, 2.072, 20.695], [5.311, 9.928, 19.997], [5.665, 4.191, 15.387], [8.49, 6.035, 18.815], [10.447, 0.806, 22.501], [3.529, 3.284, 20.165], [3.492, 5.28, 19.994], [6.525, 10.046, 17.527], [6.839, 8.664, 20.215], [10.496, 2.795, 20.028], [1.822, 6.102, 19.116], [5.242, 5.971, 19.033], [6.947, 4.585, 23.889], [5.335, 3.942, 18.952], [5.198, 8.537, 24.254], [3.39, -0.195, 18.582], [5.198, 7.169, 22.783], [0.703, 1.774, 18.412], [3.442, 3.334, 22.304], [6.946, 6.052, 22.495], [10.45, 3.334, 22.306], [10.446, 4.583, 23.892], [3.445, 0.805, 22.498], [8.389, 0.198, 17.956], [5.194, 3.287, 24.254], [1.699, 8.533, 24.255], [3.409, 2.41, 18.317], [10.446, 6.053, 22.499], [1.827, 2.189, 20.755], [1.699, 3.286, 24.266], [1.696, 0.476, 24.316], [8.696, 0.48, 24.315], [6.557, 7.967, 15.568], [8.693, 5.731, 24.313], [6.954, 3.332, 22.306], [5.198, 0.478, 24.308], [7.004, 5.291, 19.969], [5.197, 1.918, 22.782], [6.954, 8.582, 22.3], [5.148, 1.046, 18.313], [1.696, 7.168, 22.781], [1.696, 5.73, 24.313], [8.697, 7.17, 22.781], [1.909, 3.321, 17.31], [7.814, 5.62, 16.886], [1.32, 2.339, 12.893], [3.421, 7.456, 18.702], [1.338, 4.172, 19.219], [10.447, 9.83, 23.886], [3.526, 8.894, 20.152], [5.178, 2.16, 20.645], [2.184, 5.5, 17.208], [3.448, 6.054, 22.499], [6.949, 9.833, 23.885], [10.449, 8.582, 22.299], [1.541, 7.362, 20.694], [7.038, 3.238, 20.084], [9.125, 4.184, 19.264], [1.696, 1.921, 22.79], [8.699, 1.922, 22.788], [3.446, 9.83, 23.885], [8.702, 3.288, 24.265], [4.186, 9.012, 16.221], [3.058, 3.128, 15.636], [3.446, 4.582, 23.89], [6.95, 0.804, 22.496], [6.879, 7.399, 18.689], [5.198, 5.73, 24.316], [8.7, 8.536, 24.256], [3.127, 7.343, 16.501], [3.446, 8.582, 22.298], [8.521, 9.744, 19.938], [1.674, 5.104, 12.965], [1.81, 0.042, 13.63], [6.647, 6.226, 13.793], [8.756, 7.349, 20.643], [1.578, -0.15, 17.937], [2.05, 0.812, 11.892], [1.901, 0.866, 16.367], [1.688, 8.681, 17.082], [10.259, 9.748, 18.45], [3.755, 1.629, 13.941], [8.954, 1.866, 17.05], [1.919, 1.736, 14.617], [4.784, 2.645, 15.135], [5.06, 0.854, 12.724], [10.32, 8.596, 20.05], [10.158, 1.031, 14.836], [5.135, 7.398, 20.668], [1.528, 9.675, 20.021], [5.227, 1.317, 16.293], [4.959, 6.301, 16.951], [5.779, 9.643, 15.611], [2.977, 6.735, 14.652], [8.567, 1.783, 12.488], [10.389, 7.064, 18.801], [7.004, 1.681, 18.756], [6.401, 5.894, 15.685]]}, "run_times": ["melt and quench of 2 cells with the learned potential PET-MAD, 64 runs (170 atoms): 2,696 to 5,265 s each on 4 vCPUs (AMD EPYC, Intel Xeon).", "r²SCAN relaxation, 128 runs (170 atoms): 122 to 1,030 s each on 16 vCPUs (AMD EPYC, Intel Xeon).", "HSE06 single point, 4 runs (170 atoms): 577 to 1,175 s each on 16 vCPUs (Intel Xeon)."]}